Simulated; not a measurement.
{"formula": "C4H6BCrF5N2", "space_group": "C2/c", "property": "surface energy and band edges", "of": {"face": "(0 0 1)", "terminations": ["H (out of CH), with H at 0.54 Å, CF (out of C2BF) at 0.85 Å, H at 1.51 Å, C (out of CH) at 1.60 Å and N at 2.18 Å beneath it as cut", "F, with H (out of CH) at 0.17 Å, F at 0.46 Å, H at 0.71 Å, CB (out of C2BF) at 1.02 Å, F at 1.55 Å, H at 1.68 Å, C (out of CH) at 1.77 Å and F at 2.01 Å beneath it as cut"]}, "method": {"name": "r²SCAN+rVV10 on a slab", "program": "dft"}, "notes": ["The cut isn't flat, but goes round some atoms.", "The cut breaks 3.5 Cr–F (1.95 to 2.44 Å) bonds per nm², for the two new faces together.", "The slab's two sides differ, so its energy and stress are their means, and any pair of numbers is in the order of the terminations.", "The slab is bare and stoichiometric. A learned potential (PET-OMat) chose its cut and starting positions, from which r²SCAN+rVV10 relaxed it, with its middle held.", "The remaining notes are on the crystal's structure and ground state.", "Without a U, the gap in r²SCAN+rVV10 of a compound with moments on an open d shell can be several times too narrow.", "r²SCAN+rVV10 can choose the wrong magnetic order, or give one to a crystal that really has none."], "caution": "Some of these results are doubtful; see the notes after them.", "structure": {"cell": {"a": 11.542, "b": 9.941, "c": 7.103, "beta": 91.32}, "sites": [["Cr", "4a", 0, 0, 0], ["B", "4e", 0, 0.3082, 0.25], ["C", "8f", 0.1668, 0.3239, 0.7541], ["C", "8f", 0.2423, 0.1089, 0.1421], ["N", "8f", 0.1666, 0.0581, 0.061], ["H", "8f", 0.0928, 0.3092, 0.8444], ["H", "8f", 0.141, 0.3844, 0.6323], ["H", "8f", 0.1985, 0.2261, 0.7082], ["F", "4e", 0, 0.9201, 0.25], ["F", "8f", 0.0503, 0.2247, 0.3918], ["F", "8f", 0.0865, 0.3867, 0.1732]], "relaxed_in": "r²SCAN+rVV10", "starting_structure": "a calculated one from the Open Quantum Materials Database", "slab": {"atoms": 114, "thickness_A": 21.3, "surface_cell": {"a": 7.62, "b": 7.62, "gamma": 98.5}}}, "values": {"mean_surface_energy_J_per_m2": null, "ionisation_energy_eV": null, "electron_affinity_eV": null}, "ground_state": {"method": "r²SCAN+rVV10", "program": "dft", "energy_above_hull_meV_per_atom": 231, "magnetic_order": "antiferromagnetic"}, "notes_on_the_results": {"notes": ["More than 3.5 Å below the face, neighbouring atoms move 1.0 Å against each other as the slab relaxes, so it may no longer be a piece of this crystal. So its figures are unreliable, and none is given as a value."], "on_the_method": {"known_error": "None applies, since it gives no value."}}, "run_times": {"this_property": ["The learned potential PET-OMat, first guess at the structure, which DFT may not use (38 atoms): 11 s on 4 vCPUs (Intel Xeon).", "The learned potential PET-OMat, screening and relaxations of candidate slabs, 7 runs: from 8 s (at most 96 atoms) to 14 min (at most 200 atoms, 10 faces) on 16 vCPUs, summing to 37 min.", "r²SCAN+rVV10 single point, 11 runs (spin-polarised): from 18 s (38 atoms, 36 k-points) to 8.9 min (228 atoms, 6 k-points, cell with vacuum) on 16 vCPUs (Intel Xeon), summing to 35 min.", "r²SCAN+rVV10 single point (190 atoms, 36 k-points, spin-polarised, cell with vacuum): 19 min on 32 vCPUs (Intel Xeon).", "r²SCAN+rVV10 relaxation in a fixed cell, 4 runs (spin-polarised, cell with vacuum): from 4.0 min (76 atoms, 9 k-points, 9 steps) to 14 min (228 atoms, 3 k-points, 13 steps) on 16 vCPUs (Intel Xeon), summing to 38 min.", "r²SCAN+rVV10 single point with band energies, 3 runs (spin-polarised): from 13 s (38 atoms, 3×3×3 k-mesh, bands at 1 k-point) to 15 min (228 atoms, 6 k-points, bands at 17 k-points, cell with vacuum) on 16 vCPUs (Intel Xeon), summing to 18 min.", "HSE06 single point with band energies (38 atoms, 3×3×3 k-mesh, bands at 4 k-points, spin-polarised): 2.0 min on 16 vCPUs (Intel Xeon).", "Together these used 45 vCPU-hours.", "These runs were for 3 cuts of its faces together."]}}